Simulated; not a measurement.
{"formula": "Ta3Mn8Zn", "space_group": "P3m1", "property": "electric field gradients and quadrupole couplings", "method": {"name": "r²SCAN", "program": "dft", "known_error": "In our tests on 74 crystals, none a known magnet or with a U, 83 quadrupole couplings lay typically 10% from the measured ones, but small ones can be far off, and in four salts with nearly degenerate d orbitals Fe's Mössbauer splittings were mostly 1.6 to 3 times too large."}, "notes": ["The gradients are for atoms at rest. Vzz is the tensor's principal value of largest size. A coupling is the size of eQVzz/h, for the isotope's tabulated quadrupole moment Q (Stone, IAEA, INDC(NDS)-0833, 2021). A site's number counts its element's sites in the structure's order.", "Spin–orbit coupling is left out, which can move the gradients at and beside Ta. In our tests it moved some heavy elements' by next to nothing, and Bi's in Bi₂Se₃ by over half.", "The remaining notes are on the crystal's structure and ground state.", "A non-collinear magnetic order, of which none was calculated, may be lower.", "r²SCAN can give a metal moments that are too large, or that the real one lacks, and can choose the wrong order."], "caution": "Some of these results are doubtful; see the notes after them.", "values": {"sites": {"Ta1": {"Vzz_1e21_V_per_m2": -16.4, "asymmetry": 0.37, "isotope": "181Ta", "quadrupole_coupling_size_MHz": 1261, "highest_NQR_line_MHz": 266}, "Ta2": {"Vzz_1e21_V_per_m2": 7.79, "asymmetry": 0.91, "isotope": "181Ta", "quadrupole_coupling_size_MHz": 597, "highest_NQR_line_MHz": 117}, "Ta3": {"Vzz_1e21_V_per_m2": -4.75, "asymmetry": 0.24, "isotope": "181Ta", "quadrupole_coupling_size_MHz": 364, "highest_NQR_line_MHz": 77.7}, "Mn1": {"Vzz_1e21_V_per_m2": -3.28, "asymmetry": 0.47, "Vzz_axis": "along c", "isotope": "55Mn", "quadrupole_coupling_size_MHz": 26.2, "highest_NQR_line_MHz": 7.55}, "Mn2": {"Vzz_1e21_V_per_m2": -3.5, "asymmetry": 0.0, "Vzz_axis": "along c", "isotope": "55Mn", "quadrupole_coupling_size_MHz": 27.9, "highest_NQR_line_MHz": 8.37}, "Mn3": {"Vzz_1e21_V_per_m2": 2.5, "asymmetry": 0.1, "isotope": "55Mn", "quadrupole_coupling_size_MHz": 19.9, "highest_NQR_line_MHz": 5.97}, "Mn4": {"Vzz_1e21_V_per_m2": 2.71, "asymmetry": 0.75, "isotope": "55Mn", "quadrupole_coupling_size_MHz": 21.6, "highest_NQR_line_MHz": 5.96}, "Zn": {"Vzz_1e21_V_per_m2": 1.42, "asymmetry": 0.71, "isotope": "67Zn", "quadrupole_coupling_size_MHz": 4.2, "highest_NQR_line_MHz": 1.17}}}, "structure": {"cell": {"a": 4.942, "c": 7.901}, "sites": [["Ta", "1a", 0, 0, 0], ["Ta", "1a", 0, 0, 0.3596], ["Ta", "1b", "1/3", "2/3", 0.5059], ["Mn", "1c", "2/3", "1/3", 0.4297], ["Mn", "1c", "2/3", "1/3", 0.929], ["Mn", "3d", 0.495, 0.505, 0.1804], ["Mn", "3d", 0.8388, 0.1612, 0.6818], ["Zn", "1b", "1/3", "2/3", 0.8702]], "relaxed_in": "r²SCAN", "starting_structure": "a calculated one, made by putting other elements into a structure from the Materials Project or the Crystallography Open Database and relaxing it with the learned potential PET-OMat"}, "ground_state": {"method": "r²SCAN", "program": "dft", "energy_above_hull_meV_per_atom": 72, "magnetic_order": "antiferromagnetic"}, "notes_on_the_results": {"notes": ["By Löwdin's projections, Mn1's d orbitals hold 5.73 electrons, and dxy + dx²−y² − (dxz + dyz)/2 − dz² is −0.09, with z along the axis of Vzz; Mn2's d orbitals hold 5.79 electrons, and dxy + dx²−y² − (dxz + dyz)/2 − dz² is 0.00, with z along the axis of Vzz; Mn4's d orbitals hold 5.79 electrons, and dxy + dx²−y² − (dxz + dyz)/2 − dz² is +0.01, with z along the axis of Vzz. These counts move charge from anions to cations, so they compare only between sites with like neighbours, and to about 0.03 electron. A positive imbalance makes Vzz more positive, but uneven p orbitals, which aren't counted, often outweigh it.", "At Ta1, Ta2, Ta3 and Zn, a coarser mesh of k-points may change the gradient by up to a quarter, or by 0.04 × 10²¹ V/m² where it is small.", "The gradients are those of the magnetic state, whose order, uneven filling of the orbitals or slight distortion can give a site a gradient or an asymmetry that the structure's symmetry forbids. Where it makes a site's atoms differ, the largest is given. Vzz runs from +2.14 to +2.50 at Mn3 and from −2.69 to +2.71 at Mn4. An NQR line leaves out the hyperfine field of that order, which would split it.", "Where the asymmetry is near 1, Vzz's sign and axis say little.", "The remaining notes are on the crystal's structure and ground state.", "In its magnetic order, a distortion strains the crystal by up to 1.4% and shifts atoms by up to 0.09 Å, which is averaged out in the structure that is given."]}, "run_times": {"this_property": ["r²SCAN single point with electric field gradients, 2 runs (24 atoms, spin-polarised): 2.7 min (280 k-points) and 15 min (560 k-points) on 16 vCPUs (AMD EPYC).", "r²SCAN single point (24 atoms, 280 k-points, spin-polarised): 3.3 min on 16 vCPUs (AMD EPYC).", "Together these used 5.7 vCPU-hours."]}}